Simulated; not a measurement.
{"material": "GaN with Lu on 33.3% of the cation sites, as a (0001) film at +2% biaxial strain", "series": ["GaN with 16 X on cation sites, in a cell of 48 formula units, as a film at +2% strain: the element X changes", "GaN with n Lu on cation sites, in a cell of 48 formula units, as a film at +2% strain: the number n changes", "GaN with 16 Lu on cation sites, in a cell of 48 formula units, as a film: the strain changes"], "method": "Plane-wave PAW DFT in our DFT code, with static nuclei, in a neutral periodic cell of 48 formula units, Ga32Lu16N48. Structures were searched with the learned potential PET-MAD, which also proposed the steps, and relaxed on r²SCAN+rVV10's forces at the k-point (¼, ¼, ¼). Values in r²SCAN, PBEsol and LDA are each relaxed again in that functional, on its own lattice, and HSE06's are single points on the r²SCAN+rVV10 structures. Energies, gaps and charges are taken on four k-points that include Γ, after a search for lower electronic states, which also tries spin in the main method, and in the others if the gap is narrow. A gap is between the last filled and the first empty level there, a defect's included. The smooth cutoff is centred at 570 eV, or 510 eV in HSE06. The film is a bulk cell with no surfaces, whose plane is held at this strain from the same composition's stress-free wurtzite phase (positive is tensile). Its height is free. The cations are in one fixed quasi-random arrangement. Coordinations are Hoppe's effective ones, with their weighted bond lengths. The dopants' and vacancies' sites aren't searched again in the reversed state, so it can differ in energy. Uniform reversal is a climbing elastic band on which the columns of atoms along c are held in step. The atoms are otherwise free. A barrier is its top over the starting state. That top wasn't tested for a second unstable direction, so a lower way may lie beside it. The polarisation is half the charge that a reversal moves along c, by Berry phases. Those phases, and the images' and the reversed state's energies, are at (¼, ¼, ¼). The steepest slope is the field along c at which the band's own path would run downhill throughout. Nothing is relaxed in a field, so it only estimates the intrinsic coercive field. Real films switch by nuclei and moving walls, at lower fields. The free path holds no atoms, and its barrier depends on the cell's size. It was searched with PET-MAD, on which its way between the saddles rests. The other methods have only the saddle that is highest in the main one.", "known_errors": ["The checks against measurements give mean differences, for r²SCAN+rVV10 unless another method is named. Our marks were set beforehand. A value's is in brackets, and changes between compositions or stresses have to be within 50% of their size, with 80% going the right way.", "The polarisation, against the remanent one of AlScN, AlBN, AlYN, AlGdN, GaScN and ZnMgO films: 7% off on 15 values (mark 10%); the changes are 37% off; 6 of 6 go the right way. This met our marks.", "The steepest slope of a uniform reversal's energy against its polarisation, in stress-free cells, against alloy films' coercive fields: 4.0 times as large on 9 values (mark 50%). This missed our marks. In clamped AlScN it's 6 times. Films switch by nuclei and moving walls.", "That slope's relative changes, against those of coercive fields: the changes are 39% off; 12 of 14 go the right way. This met our marks.", "Barriers have no measured values. Other dopants weren't checked, nor the effects of vacancies.", "VASP's r²SCAN+rVV10 differs by 1% on 6 barriers (of 228 meV per formula unit on average).", "In undoped crystals, on 24 barriers (of 409 meV per formula unit on average), the differences from the RPA are 3% for r²SCAN+rVV10, 4% for r²SCAN, 8% for PBEsol, 4% for LDA and 2% for HSE06.", "The free path is searched twice, the second time harder, and the lower sound one is kept. ", "Our DFT code warns that the Berry phases' mesh is coarse, but 2×2×4 k-points changed 7 polarisations by 0.2% at most.", "Another quasi-random arrangement of the dopants changed 12 uniform barriers by 4% on average, and 19 meV per formula unit at most."], "starting_state": {"r²SCAN+rVV10": {"a_A": 3.425, "c_A": 5.147, "c_over_a": 1.503, "mean_u": 0.3976, "least_and_most_buckling_of_a_column_A": [0.32, 0.64], "volume_per_cation_site_A3": 26.14, "by_element": {"Ga": {"coordination": 3.9, "bond_A": 1.983, "bader_charge_e": 1.62}, "Lu": {"coordination": 4.1, "bond_A": 2.189, "bader_charge_e": 1.95}, "N": {"coordination": 3.7, "bond_A": 2.028, "bader_charge_e": -1.73}}, "mean_stress_in_the_plane_GPa": 5.0}, "gap_eV": {"r²SCAN+rVV10": 2.11, "HSE06": 2.91}}, "uniform_reversal": {"by the layered hexagonal structure": {"motion": "Each buckled layer flattens, and buckles the other way.", "barrier_meV_per_formula_unit": {"r²SCAN+rVV10": 249.7, "r²SCAN": 255.6, "PBEsol": 232.5, "LDA": 240.2, "HSE06": 270.6}, "polarisation_uC_per_cm2": {"r²SCAN+rVV10": 100.5, "r²SCAN": 100.9, "PBEsol": 100.8, "LDA": 102.3}, "steepest_slope_as_a_field_there_and_back_MV_per_cm": {"r²SCAN+rVV10": [22.1, 22.1], "r²SCAN": [22.5, 22.5], "PBEsol": [20.4, 20.5], "LDA": [21.5, 21.4]}, "reversed_state's_energy_meV_per_formula_unit": {"r²SCAN+rVV10": 1.2, "r²SCAN": 1.3, "PBEsol": 1.2, "LDA": 1.3}, "r²SCAN+rVV10": {"anions'_mean_travel_against_the_cations_A": 1.054, "effective_charge_of_an_anion_over_that_travel_e": -3.11, "images": {"charge_switched_uC_per_cm2": [0.0, 5.8, 15.9, 32.0, 52.7, 76.4, 100.8, 124.7, 148.2, 169.1, 185.1, 195.2, 201.0], "energy_meV_per_formula_unit": [0.0, 8.9, 37.7, 91.9, 164.1, 226.1, 249.5, 227.0, 165.9, 93.3, 39.2, 10.2, 1.2], "largest_force_left_eV_per_A": 0.05}}, "top": {"r²SCAN+rVV10": {"a_A": 3.425, "c_A": 4.838, "c_over_a": 1.412, "mean_u": 0.5003, "least_and_most_buckling_of_a_column_A": [-0.01, 0.02], "volume_per_cation_site_A3": 24.57, "by_element": {"Ga": {"coordination": 3.3, "bond_A": 1.927, "bader_charge_e": 1.65}, "Lu": {"coordination": 4.4, "bond_A": 2.177, "bader_charge_e": 1.94}, "N": {"coordination": 3.3, "bond_A": 1.984, "bader_charge_e": -1.75}}, "mean_stress_in_the_plane_GPa": -8.5}, "gap_eV": {"r²SCAN+rVV10": 1.67, "HSE06": 2.47}}}}, "lowest_free_path_found": {"search": "PET-MAD relaxed 10 paths, towards 1 reversed state. The one that was kept, by its r²SCAN+rVV10 top, began as the route by the layered hexagonal structure, taken by single columns. It has 16 high summits in PET-MAD, of which r²SCAN+rVV10 refined 1.", "barrier_meV_per_formula_unit": {"r²SCAN+rVV10": 67.0, "r²SCAN": 63.0, "PBEsol": 63.0, "LDA": 67.7, "HSE06": 59.6}, "r²SCAN+rVV10": {"barrier_eV_per_cell": 3.22, "barrier_over_the_lowest_uniform_one": 0.27, "columns_at_the_top": {"under a fifth of the way": 9, "on their way": 1, "over four fifths of the way": 14}}, "top": {"r²SCAN+rVV10": {"a_A": 3.425, "c_A": 5.196, "c_over_a": 1.517, "mean_u": 0.5201, "least_and_most_buckling_of_a_column_A": [-0.66, 0.63], "volume_per_cation_site_A3": 26.39, "by_element": {"Ga": {"coordination": 3.9, "bond_A": 1.972, "bader_charge_e": 1.62}, "Lu": {"coordination": 4.1, "bond_A": 2.196, "bader_charge_e": 1.96}, "N": {"coordination": 3.7, "bond_A": 2.02, "bader_charge_e": -1.74}}, "mean_stress_in_the_plane_GPa": 3.6}, "gap_eV": {"r²SCAN+rVV10": 1.88, "HSE06": 2.67}}}, "changes": {"from": "GaN with Lu on 33.3% of the cation sites, as a (0001) film at 0% biaxial strain", "the barrier to uniform reversal by the layered hexagonal structure, in meV per formula unit": {"r²SCAN+rVV10": -92.6, "r²SCAN": -86.5, "PBEsol": -91.0, "LDA": -97.8, "HSE06": -87.9, "methods_agree_on_the_sign": "yes"}, "the barrier on the lowest free path found, in meV per formula unit": {"r²SCAN+rVV10": -7.0, "r²SCAN": -5.8, "PBEsol": -6.8, "LDA": -7.6, "HSE06": -3.8, "methods_agree_on_the_sign": "yes"}, "the polarisation that reverses by the layered hexagonal structure, in μC/cm²": {"r²SCAN+rVV10": -11.0, "r²SCAN": -10.5, "PBEsol": -10.9, "LDA": -11.5, "methods_agree_on_the_sign": "yes"}}, "r²SCAN+rVV10_structure_at_the_top_by_the_layered_hexagonal_structure": {"cell_A": [[10.275, 0.0, 0.0], [0.0, 11.864, 0.0], [0.0, 0.0, 9.675]], "fractional_positions": {"Ga": "0.0007 0.0228 0.9686; 0.1615 0.2523 0.9675; 0.9989 0.1589 0.2398; 0.9908 0.0053 0.4786; 0.1567 0.2504 0.4792; 0.9900 0.1731 0.7084; 0.1539 0.4178 0.7148; 0.9972 0.6777 0.2181; 0.1587 0.9252 0.2294; 0.9868 0.5000 0.4708; 0.9934 0.6693 0.7232; 0.1590 0.9238 0.7182; 0.3304 0.1640 0.2250; 0.4992 0.4018 0.2359; 0.5092 0.2438 0.4821; 0.3361 0.4943 0.9740; 0.5046 0.7351 0.9692; 0.5067 0.9190 0.2253; 0.5114 0.7497 0.4798; 0.5097 0.9114 0.7228; 0.8367 0.2515 0.9783; 0.6699 0.1583 0.2273; 0.6742 0.9962 0.4784; 0.8280 0.2464 0.4715; 0.6762 0.1636 0.7279; 0.8354 0.4160 0.7185; 0.6623 0.4974 0.9801; 0.8393 0.9236 0.2222; 0.6722 0.4979 0.4735; 0.8297 0.7534 0.4763; 0.6808 0.6692 0.7204; 0.8398 0.9228 0.7246", "Lu": "0.1608 0.4081 0.2260; 0.9970 0.4966 0.9658; 0.1645 0.7609 0.9723; 0.1542 0.7541 0.4736; 0.3346 0.9968 0.9767; 0.5032 0.2517 0.9830; 0.3402 0.0010 0.4714; 0.3264 0.1706 0.7232; 0.5132 0.4168 0.7231; 0.3379 0.6654 0.2237; 0.3339 0.4892 0.4758; 0.3371 0.6683 0.7239; 0.6699 0.9988 0.9712; 0.8281 0.4095 0.2294; 0.8297 0.7591 0.9679; 0.6700 0.6662 0.2309", "N": "0.9974 0.0022 0.2318; 0.1639 0.2282 0.2360; 0.9929 0.1673 0.4794; 0.1418 0.4127 0.4633; 0.9994 0.0097 0.7158; 0.1435 0.2601 0.7117; 0.9990 0.1814 0.9694; 0.1802 0.4107 0.9802; 0.9937 0.5202 0.2138; 0.1576 0.7616 0.2244; 0.9786 0.6587 0.4842; 0.1511 0.9315 0.4697; 0.9957 0.5020 0.7254; 0.1535 0.7604 0.7212; 0.9983 0.6692 0.9583; 0.1485 0.9362 0.9781; 0.3381 0.9997 0.2264; 0.4991 0.2390 0.2252; 0.3340 0.1835 0.4841; 0.5200 0.4038 0.4877; 0.3354 0.9858 0.7222; 0.5177 0.2385 0.7372; 0.3175 0.1734 0.9641; 0.5000 0.4273 0.9678; 0.3449 0.4844 0.2392; 0.5027 0.7648 0.2312; 0.3448 0.6728 0.4755; 0.5208 0.9097 0.4839; 0.3185 0.4884 0.7112; 0.5228 0.7498 0.7182; 0.3408 0.6555 0.9728; 0.5023 0.8909 0.9649; 0.6697 0.9964 0.2235; 0.8349 0.2305 0.2396; 0.6667 0.1585 0.4686; 0.8315 0.4120 0.4701; 0.6727 0.0013 0.7267; 0.8289 0.2534 0.7105; 0.6849 0.1723 0.9865; 0.8155 0.4091 0.9786; 0.6478 0.4877 0.2360; 0.8447 0.7653 0.2199; 0.6722 0.6641 0.4692; 0.8347 0.9160 0.4817; 0.6895 0.5116 0.7169; 0.8351 0.7584 0.7251; 0.6604 0.6542 0.9815; 0.8544 0.9344 0.9658"}}, "run_times": ["one route's r²SCAN+rVV10 relaxations and elastic bands in our DFT code, with starts and steps from PET-MAD (96 atoms): 1,129 s on 8 vCPUs (AMD EPYC 9755).", "a search for paths with PET-MAD, and its r²SCAN+rVV10 saddles in our DFT code, 2 runs (96 atoms): 2,528 to 4,351 s each on 16 vCPUs (AMD EPYC 9755, Intel Xeon 6975P-C).", "r²SCAN+rVV10 single points in our DFT code, with a search for lower electronic states and Bader charges (96 atoms): 804 s on 8 vCPUs (AMD EPYC 9755).", "the phases, bands and saddle relaxed again in r²SCAN, in our DFT code, with steps from PET-MAD (96 atoms): 820 s on 8 vCPUs (AMD EPYC 9755).", "r²SCAN single points in our DFT code, with a search for lower electronic states (96 atoms): 154 s on 8 vCPUs (AMD EPYC 9755).", "the phases, bands and saddle relaxed again in PBEsol, in our DFT code, with steps from PET-MAD (96 atoms): 664 s on 8 vCPUs (AMD EPYC 9755).", "PBEsol single points in our DFT code, with a search for lower electronic states (96 atoms): 106 s on 8 vCPUs (AMD EPYC 9755).", "the phases, bands and saddle relaxed again in LDA, in our DFT code, with steps from PET-MAD (96 atoms): 694 s on 8 vCPUs (AMD EPYC 9755).", "LDA single points in our DFT code, with a search for lower electronic states (96 atoms): 93 s on 8 vCPUs (AMD EPYC 9755).", "HSE06 single points in our DFT code, with a search for lower electronic states (96 atoms): 39 s on one H100.", "r²SCAN+rVV10 single points in our DFT code, with a search for lower electronic states and Berry phases (96 atoms): 293 s on 8 vCPUs (AMD EPYC 9755).", "r²SCAN single points in our DFT code, with a search for lower electronic states and Berry phases (96 atoms): 314 s on 8 vCPUs (AMD EPYC 9755).", "PBEsol single points in our DFT code, with a search for lower electronic states and Berry phases (96 atoms): 267 s on 8 vCPUs (AMD EPYC 9755).", "LDA single points in our DFT code, with a search for lower electronic states and Berry phases (96 atoms): 273 s on 8 vCPUs (AMD EPYC 9755)."]}